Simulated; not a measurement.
{"formula": "Ti5MnFe6", "space_group": "Immm", "property": "electric field gradients and quadrupole couplings", "method": {"name": "r²SCAN", "program": "dft", "known_error": "In our tests on 74 crystals, none a known magnet or with a U, 83 quadrupole couplings lay typically 10% from the measured ones, but small ones can be far off, and in four salts with nearly degenerate d orbitals Fe's Mössbauer splittings were mostly 1.6 to 3 times too large."}, "notes": ["The gradients are for atoms at rest. Vzz is the tensor's principal value of largest size. A coupling is the size of eQVzz/h, for the isotope's tabulated quadrupole moment Q (Stone, IAEA, INDC(NDS)-0833, 2021). A site's number counts its element's sites in the structure's order.", "The gradients are those of the magnetic state, whose order, uneven filling of the orbitals or slight distortion can give a site a gradient or an asymmetry that the structure's symmetry forbids. Where it makes a site's atoms differ, the largest is given. An NQR line leaves out the hyperfine field of that order, which would split it.", "The remaining notes are on the crystal's structure and ground state.", "r²SCAN puts the magnetic metals Cr, Fe and Co too low in energy beside many of their compounds, so one that has been made can seem unstable, most of all where that element is among its competing phases.", "r²SCAN can give a metal moments that are too large, or that the real one lacks, and can choose the wrong order."], "caution": "Some of these results are doubtful; see the notes after them.", "structure": {"cell": {"a": 4.222, "b": 6.029, "c": 12.659}, "sites": [["Ti", "2a", 0, 0, 0], ["Ti", "4i", 0, 0, 0.3416], ["Ti", "4j", 0.5, 0, 0.1695], ["Mn", "2d", 0.5, 0, 0.5], ["Fe", "4h", 0, 0.2563, 0.5], ["Fe", "8l", 0, 0.2482, 0.167]], "relaxed_in": "r²SCAN", "starting_structure": "a calculated one from the Alexandria database"}, "values": {"sites": {"Ti1": {"Vzz_1e21_V_per_m2": -1.01, "asymmetry": 0.76, "isotope": "49Ti", "quadrupole_coupling_size_MHz": 6.05, "highest_NQR_line_MHz": 1.22}, "Ti2": {"Vzz_1e21_V_per_m2": -0.36, "asymmetry": 0.23, "isotope": "49Ti", "quadrupole_coupling_size_MHz": 2.15, "highest_NQR_line_MHz": 0.457}, "Ti3": {"Vzz_1e21_V_per_m2": 0.24, "asymmetry": 0.93, "isotope": "49Ti", "quadrupole_coupling_size_MHz": 1.41, "highest_NQR_line_MHz": 0.273}, "Mn": {"Vzz_1e21_V_per_m2": -0.16, "asymmetry": 0.76, "Vzz_axis": "along c", "isotope": "55Mn", "quadrupole_coupling_size_MHz": 1.29, "highest_NQR_line_MHz": 0.355}, "Fe1": {"Vzz_1e21_V_per_m2": 1.81, "asymmetry": 0.02}, "Fe2": {"Vzz_1e21_V_per_m2": -1.07, "asymmetry": 0.11}}}, "ground_state": {"method": "r²SCAN", "program": "dft", "energy_above_hull_meV_per_atom": 65, "magnetic_order": "ferrimagnetic"}, "notes_on_the_results": {"notes": ["At Mn, a coarser mesh of k-points changes the gradient by 19%.", "By Löwdin's projections, Mn's d orbitals hold 5.74 electrons, and dxy + dx²−y² − (dxz + dyz)/2 − dz² is −0.01, with z along the axis of Vzz. These counts move charge from anions to cations, so they compare only between sites with like neighbours, and to about 0.03 electron. A positive imbalance makes Vzz more positive, but uneven p orbitals, which aren't counted, often outweigh it.", "At Ti1, Ti2, Ti3, Fe1 and Fe2, a coarser mesh of k-points may change the gradient by up to a quarter, or by 0.04 × 10²¹ V/m² where it is small.", "Where the asymmetry is near 1, Vzz's sign and axis say little."]}, "run_times": {"this_property": ["r²SCAN single point with electric field gradients, 2 runs (12 atoms, spin-polarised): 60 s (540 k-points) and 82 s (1,125 k-points) on 16 vCPUs (AMD EPYC).", "r²SCAN single point (12 atoms, 540 k-points, spin-polarised): 67 s on 16 vCPUs (AMD EPYC).", "Together these used 56 vCPU-minutes."]}}